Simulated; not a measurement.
{"formula": "NbRuPtGa", "space_group": "I-4m2", "property": "plasma frequency and Fermi velocity", "method": {"name": "r²SCAN", "program": "The DFT code and BoltzTraP2 26.3.1", "known_error": "In our tests on 28 metals, its plasma frequencies missed the measured ones by 13% in the median and were mostly too high, most of all in the magnets Fe and FeSn, at 1.7 and 2.6 times the measured."}, "notes": ["BoltzTraP2 interpolated the bands from 301 irreducible k-points. The sums over the Fermi surface are at 300 K, without spin–orbit coupling. The plasma frequency is Drude's, unscreened. All electrons are taken to have one mean free path λ, which isn't calculated. Correlations that make electrons heavier are left out."], "structure": {"cell": {"a": 4.016, "c": 7.488}, "sites": [["Nb", "2a", 0, 0, 0], ["Ru", "2c", 0, 0.5, 0.25], ["Pt", "2d", 0, 0.5, 0.75], ["Ga", "2b", 0, 0, 0.5]], "relaxed_in": "r²SCAN", "starting_structure": "a calculated one from the Alexandria database"}, "values": {"plasma_frequency_eV": 2.11, "rms_fermi_velocity_1e5_m_per_s": 3.91, "resistivity_times_mean_free_path_1e-16_ohm_m2": 49.7, "lowest_plasma_frequency_eV": 1.61, "highest_plasma_frequency_eV": 2.87, "resistivity_times_mean_free_path_along_best_axis_1e-16_ohm_m2": 26.5, "resistivity_times_mean_free_path_along_worst_axis_1e-16_ohm_m2": 88.0}, "ground_state": {"method": "r²SCAN", "program": "dft", "energy_above_hull_meV_per_atom": 89, "magnetic_order": "none"}, "notes_on_the_results": {"notes": ["The plasma frequency is 1.61 eV in the ab plane and 2.87 along c, with a root mean square of 2.11. On their own k-mesh, these sums have 0.17 states per eV and atom at the Fermi level.", "The resistivity times λ is 88.0 × 10⁻¹⁶ Ω m² in the ab plane and 26.5 along c, with a harmonic mean of 49.7."]}, "run_times": {"this_property": ["r²SCAN single point with band energies, 3 runs (4 atoms, 800 k-points): from 10 s (bands at 114 k-points) to 16 s (bands at 301 k-points) on 4 vCPUs (AMD EPYC), summing to 36 s.", "BoltzTraP2, band interpolation and Boltzmann transport, 2 runs (4 atoms, 5 bands): 6 s (114 irreducible k-points) and 7 s (301 irreducible k-points) on 4 vCPUs (Intel Xeon).", "Together these used 3.3 vCPU-minutes."]}}